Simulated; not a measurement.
{"formula": "LuCoC2", "space_group": "Amm2", "property": "relaxed structure and ground state", "method": {"name": "revPBE", "program": "dft", "in_general": "The crystal is relaxed with density functional theory in a plane-wave PAW code, using revPBE, a GGA functional, with spin. DFT starts from a learned potential's guess (PET-MAD or PET-OMat) where that lies near the starting structure, and from the starting structure too where the guess goes far. A few collinear magnetic orders are tried wherever a moment survives, and the relaxation keeps the starting symmetry unless such an order lowers it. All this is at 0 K, for perfectly ordered crystals, without zero-point energy, spin–orbit coupling, a Hubbard U or long-range dispersion forces."}, "values": {"volume_Å3_per_atom": 11.68, "density_g_per_cm3": 9.17, "formation_energy_eV_per_atom": -0.285, "band_gap_eV": 0.0, "magnetic_order": "none"}, "structure": {"cell": {"a": 3.483, "b": 4.494, "c": 5.97}, "sites": [["Lu", "2a", 0, 0, 0], ["Co", "2b", 0.5, 0, 0.3818], ["C", "4e", 0.5, 0.154, 0.6931]], "relaxed_in": "revPBE", "starting_structure": "a calculated one from the Materials Project", "before_relaxation": {"space_group": "Amm2", "cell": {"a": 3.413, "b": 4.445, "c": 5.909}, "sites": [["Lu", "2a", 0, 0, 0], ["Co", "2b", 0.5, 0, 0.3832], ["C", "4e", 0.5, 0.1548, 0.6931]]}}, "notes_on_the_results": {"notes": ["Relaxed LuCoC₂: space group Amm2, 4 atoms in the primitive cell, 11.68 Å³ per atom, 9.17 g/cm³", "Neighbours: Lu has 8 C (4 at 2.60 and 4 at 2.62 Å) and 6 Co (2 at 2.87 and 4 at 2.93 Å). Co has 4 C (2 at 1.92 and 2 at 1.98 Å) and 6 Lu (2 at 2.87 and 4 at 2.93 Å). C has 1 C at 1.38 Å, 2 Co at 1.92 and 1.98 Å and 4 Lu (2 at 2.60 and 2 at 2.62 Å). The shortest Lu–Lu distance is 3.48 Å and Co–Co 3.48 Å.", "Formation energy: −0.285 eV per atom, from hcp Lu (space group P6_3/mmc), ferromagnetic hcp Co (space group P6_3/mmc) and graphite (space group P6_3/mmc).", "Magnetism: no moments. No lower state came from starting with parallel or opposed spins.", "Band gap (revPBE): none, so it is a metal. The density of states at the Fermi level, averaged over about 0.1 eV, is 0.42 per eV per atom."]}, "run_times": {"this_calculation": ["revPBE single point, 11 runs: from 5 s (4 atoms, 640 k-points, light settings) to 12 s (8 atoms, 320 k-points, spin-polarised, light settings) on 4 vCPUs (AMD EPYC), summing to 85 s.", "revPBE relaxation (4 atoms, 900 k-points, 6 steps): 9 s on 4 vCPUs (AMD EPYC).", "revPBE relaxation (4 atoms, 4,500 k-points, 5 steps): 16 s on 16 vCPUs (Intel Xeon).", "revPBE single point with band energies (4 atoms, 972 k-points, bands at 674 k-points): 16 s on 4 vCPUs (AMD EPYC).", "Together these used 12 vCPU-minutes."]}}